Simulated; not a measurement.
{"material": "amorphous La₆₂Si₂₃Hf₉Al₆ oxide", "nominal_atomic_percent": {"Al": 2.26, "Hf": 3.38, "La": 23.31, "O": 62.41, "Si": 8.65}, "how_its_cells_were_made": "The learned potential PET-MAD-S 1.6 cooled 6 melts of about 102 atoms (starting temperature 3400 to 4400 K) at 75 to 97 K/ps, with its pressure corrected to DFT's, to 45% of their starting temperature, and then to 300 K in a few ps. VASP, in r²SCAN+rVV10 without spin, then relaxed each glass's atoms and volume at 0 K. Springs kept the hot anions from pairing. So fast a quench leaves more disorder than a real glass has, and the composition may really crystallise or unmix.", "cell": "Number 2 of 6. One cell's values scatter about the glass's.", "atoms_in_the_cell": {"Al": 3, "Hf": 4, "La": 23, "O": 63, "Si": 8}, "structure": {"method": "A learned potential's quench, last relaxed in r²SCAN+rVV10 by our DFT code.", "cubic_cell_side_angstrom": 11.375, "positions_angstrom": {"Al": [[1.94, 4.08, 4.37], [0.79, 3.19, 8.64], [9.74, 3.64, 1.69]], "Hf": [[0.65, 6.14, 1.99], [0.61, 9.18, 8.43], [2.73, 9.81, 3.72], [7.2, 8.06, 11.2]], "La": [[8.84, 3.28, 8.78], [8.99, 7.26, 7.86], [11.31, 1.26, 6.29], [9.11, 10.78, 8.66], [10.31, 4.73, 5.52], [8.76, 7.01, 2.82], [6.47, 9.08, 5.1], [3.61, 8.61, 0.13], [2.66, 6.67, 6.13], [7.18, 1.28, 6.04], [0.93, 1.24, 2.73], [4.49, 2.38, 3.55], [1.03, 6.41, 10.01], [10.96, 9.27, 0.89], [3.1, 3.82, 0.06], [6.66, 4.49, 0.5], [3.74, 3.27, 7.47], [2.24, 0.41, 9.63], [10.93, 8.91, 4.9], [4.4, 6.34, 2.87], [5.67, 9.66, 8.59], [7.23, 0.27, 0.56], [6.32, 5.47, 6.23]], "O": [[7.0, 10.47, 6.88], [3.71, 10.88, 11.36], [0.28, 11.17, 8.31], [4.79, 4.29, 1.81], [4.36, 5.89, 7.89], [8.03, 6.23, 10.42], [6.89, 2.54, 10.55], [0.94, 10.21, 2.9], [1.91, 8.49, 4.96], [10.8, 8.6, 9.84], [0.59, 2.79, 4.65], [6.47, 6.8, 1.38], [6.29, 2.68, 7.96], [10.92, 7.69, 2.82], [5.17, 6.99, 4.85], [6.48, 0.35, 9.4], [10.36, 6.55, 0.47], [2.45, 3.03, 2.97], [0.3, 0.1, 0.11], [9.17, 4.22, 0.11], [8.66, 8.63, 0.95], [6.9, 7.61, 6.9], [3.64, 4.18, 5.19], [8.34, 4.97, 7.25], [5.45, 7.49, 9.82], [3.64, 10.86, 7.63], [2.12, 0.05, 5.32], [1.15, 7.38, 7.74], [0.13, 2.33, 10.04], [10.66, 2.24, 1.21], [1.2, 5.08, 5.71], [10.0, 11.3, 4.57], [2.56, 1.64, 0.59], [9.02, 1.34, 7.46], [8.93, 2.83, 4.85], [3.31, 0.22, 2.63], [4.44, 1.37, 5.9], [6.06, 9.66, 0.04], [9.29, 0.97, 10.59], [2.19, 9.34, 9.7], [3.33, 6.37, 10.48], [6.41, 3.2, 4.59], [2.02, 4.32, 9.12], [4.34, 10.19, 5.13], [7.85, 5.22, 4.16], [1.84, 2.04, 7.76], [9.11, 11.18, 2.01], [5.21, 4.73, 10.07], [9.73, 7.0, 5.45], [1.46, 7.65, 0.81], [8.09, 3.29, 2.35], [10.25, 5.42, 9.4], [1.19, 4.88, 0.53], [4.31, 2.02, 9.57], [2.08, 5.69, 3.32], [3.76, 8.61, 2.51], [10.24, 9.22, 7.19], [5.2, 1.34, 1.31], [8.59, 9.22, 3.84], [7.28, 0.04, 3.98], [10.43, 4.88, 2.7], [10.85, 3.37, 7.52], [7.84, 8.93, 9.39]], "Si": [[7.84, 3.61, 3.95], [5.93, 1.9, 9.39], [10.76, 1.39, 11.16], [9.51, 5.68, 10.81], [8.77, 10.87, 3.56], [3.59, 11.34, 6.08], [3.75, 0.64, 1.1], [4.61, 6.12, 9.5]]}}, "density": {"method": "The volume that VASP's r²SCAN+rVV10 gave after the learned potential's quench.", "known_error": "It was 4% from the measured density (root mean square) in 45 oxide glasses and dense films.", "g_per_cm3": 5.89}, "thermal_conductivity": {"method": "Calculated by the harmonic theory of Allen and Feldman, in r²SCAN+rVV10 without spin, by our plane-wave PAW DFT code. That relaxed the cell's atoms again at its volume, to 0.003 eV/Å, and found its force constants by perturbation theory, at 500 eV and Γ. They were interpolated to 4×4×4 wavevectors, with the long-ranged forces of the Born charges. A mode's diffusivity sums its couplings to the others by the heat flux, and we gave that sum's delta function a Gaussian's standard deviation of 0.96 meV, which is four spacings of the lower half of the modes. The modes have Bose–Einstein statistics, and the structure is frozen at every temperature. Anharmonicity, the long free paths of sound waves, any electrons' heat and a film's interfaces are left out.", "known_error": "It usually reads low, and it failed its check on films. For about 55 bulk oxide glasses at room temperature, it gave a median 0.8 of the measured value, and 0.65 to 1.1 for eight in ten. About a quarter of those were measured as diffusivities, which we multiplied by our own heat capacities. For 19 oxide and nitride films the median was 0.8 too, but that range was 0.5 to 1.6, and it predicted the changes between one laboratory's films no better than assuming none. In–Zn and In–Ga–Zn oxides read 0.45 to 0.75, and no oxide of Hf or Zr could be checked. Other temperatures are nearly unchecked, and the cold values can be much lower still, as Si₃N₄'s was at 100 K.", "at_300_k_w_per_m_k": 0.681, "along_x_y_and_z_at_300_k_w_per_m_k": [0.631, 0.737, 0.675], "by_temperature_w_per_m_k": {"100 K": 0.386, "150 K": 0.506, "200 K": 0.587, "250 K": 0.643, "300 K": 0.681, "400 K": 0.729, "500 K": 0.755, "600 K": 0.771}}, "dielectric_response": {"method": "Perturbation theory in r²SCAN+rVV10 by our DFT code, on a shifted 2×2×2 mesh, with the ions' part from the harmonic modes at Γ. One soft mode can dominate that part in a cell.", "known_error": "These weren't themselves checked against measurements. In 356 oxide cells both constants were a median 2% above those of a method in VASP, whose static constant erred by about 25% against measured oxides. That one was 1.6 to 1.8 times too high for five of nine films with much La or Zr, and only 0.4 to 0.6 of the four highest measured constants, those of Nb₂O₅, SrTa₂O₆, LaLuO₃ and a bismuth borate.", "electronic_dielectric_constant": 3.81, "static_dielectric_constant": 19.9, "mean_born_charges_e": {"Al": 2.8, "Hf": 4.58, "La": 4.08, "O": -2.32, "Si": 3.19}}, "run_times": ["r²SCAN+rVV10 relaxation, perturbation theory with a field and Allen–Feldman sums in our DFT code (101 atoms): 668 s on 16 vCPUs (AMD EPYC)."]}